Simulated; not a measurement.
{"material": "amorphous As₂₁Se₇₉", "family": "infrared chalcogenide glasses", "design": {"base": "Se", "second": "As", "second_percent": 21, "third": null, "third_percent": 0, "fourth": null, "fourth_percent": 0}, "nominal_atomic_percent": {"As": 21.0, "Se": 79.0}, "method": "One cell of this glass, which learned potentials quenched from the melt and DFT then relaxed. One cell's values scatter about the glass's. The melts were cooled under a load, which was chosen to bring six trial glasses near their measured densities. So fast a quench leaves more disorder than a real glass has, and the composition may really crystallise or unmix. VASP then calculated the cells in r²SCAN+rVV10 at one k-point, without spin. A cell counts as relaxed if no force is over 0.15 eV/Å. A learned potential proposes how the ions follow a strain or a field, and directions in which it slides are pinned. That can leave one cell's modulus a fifth too high. The moduli are Voigt's averages, an upper bound. Neighbours are counted within 0.4 Å of the sum of their covalent radii but not across four-membered rings, and their means are over the atoms. The mean bond length averages each kind of bond's median. The formation energy is from the elements' crystals and molecules, whose runs had their own cutoff and k-meshes, with no correction. The electrons' responses are plain r²SCAN's. The spectrum is of independent electrons on a finer mesh, with the empty bands raised by HSE06's shift. Tauc's line is fitted where α is 100,000 to 400,000 per cm. The index is at 1550 nm, from that spectrum alone. The index leaves out the defects' absorption, below the Tauc gap or under 0.25 eV in r²SCAN. A nearly gapless cell's index can be a fifth from the others'.", "check_against_measurements": {"summary": "Against measurements on chalcogenide films and glasses, this method's mean error, and its root-mean-square error in a change, were: density 3% low and 4% (32 cases, and 1 with no value); Young's modulus 14% low and 20% (32 cases); index 7% high and 11% (18 cases); dielectric constant κ 4% high and 24% (8 cases, and 2 with no value); Tauc gap 22% low and 29% (27 cases). Over amorphous materials of all sorts, they were 1% high and 2% for 50 bond lengths, and 1% high and 13% for 53 coordination numbers. Between like materials the Tauc gap did no better than predicting no change. There were too few cases to judge dielectric constant κ. No formation energy or thermal conductivity was compared.", "properties": {"density": {"bar": "met", "least_change_taken_as_resolved": "10%"}, "Young's modulus": {"bar": "missed, with an error in a change of 20%, against a bar of 13% and 44% for predicting no change", "least_change_taken_as_resolved": "22%"}, "refractive index": {"bar": "missed, with an error in a change of 11%, against a bar of 3.5% and 22% for predicting no change", "least_change_taken_as_resolved": "13%"}, "mean bond length": {"bar": "missed, with an error in a change of 2.7% among films, against a bar of 2% and 22% for predicting no change", "least_change_taken_as_resolved": "4%"}, "mean coordination number": {"bar": "missed, with an error in a change of 13% (15% among films), against a bar of 10% and 69% for predicting no change", "least_change_taken_as_resolved": "17%"}}, "failed": {"Tauc gap, between like materials": "an error in a change of 29%, against a bar of 9% and 24% for predicting no change"}}, "atoms_in_the_cell": {"As": 20, "Se": 77}, "density_g_per_cm3": 4.313, "youngs_modulus_gpa": 14.636, "mean_coordination": 2.186, "mean_bond_length_angstrom": 2.397, "formation_energy_ev_per_atom": 0.037, "bulk_modulus_gpa": 12.223, "shear_modulus_gpa": 5.627, "failures": [], "structure_from_the_learned_potential": {"cubic_cell_side_angstrom": 14.232, "positions_angstrom": {"As": [[0.482, 2.48, 7.46], [3.165, 7.141, 1.769], [12.464, 7.152, 8.463], [6.634, 2.912, 3.575], [7.45, 6.223, 7.911], [11.09, 11.049, 9.967], [0.789, 5.221, 9.341], [1.289, 2.174, 0.669], [11.886, 4.852, 11.287], [3.243, 3.61, 3.398], [2.37, 10.209, 3.282], [9.978, 4.49, 2.684], [8.569, 14.072, 2.294], [11.635, 11.455, 1.027], [2.235, 5.619, 12.838], [8.426, 0.864, 8.254], [5.242, 5.912, 5.364], [8.607, 12.474, 11.783], [13.186, 10.829, 4.358], [11.552, 1.965, 7.999]], "Se": [[11.016, 5.315, 9.067], [7.866, 5.651, 10.249], [3.257, 13.854, 7.034], [4.622, 2.613, 13.238], [3.285, 8.551, 7.737], [11.121, 2.365, 2.601], [14.197, 6.139, 13.628], [4.991, 13.793, 8.734], [10.679, 8.4, 7.38], [10.181, 8.872, 10.517], [8.999, 12.107, 9.416], [1.799, 10.197, 7.005], [2.256, 6.623, 10.593], [3.787, 0.211, 10.577], [10.132, 1.386, 13.369], [12.832, 6.987, 11.89], [10.739, 13.408, 12.615], [12.695, 14.06, 8.038], [12.236, 9.635, 2.493], [12.131, 7.171, 4.81], [12.089, 2.8, 4.711], [5.366, 9.462, 8.404], [8.819, 6.004, 13.599], [0.75, 12.028, 3.288], [9.94, 1.869, 9.795], [1.199, 8.574, 1.958], [2.339, 2.159, 12.708], [3.554, 12.514, 12.019], [2.89, 1.233, 2.058], [13.585, 6.313, 6.502], [2.362, 3.644, 8.397], [8.722, 4.013, 0.668], [8.305, 4.256, 6.768], [5.219, 9.271, 10.735], [11.474, 5.985, 1.526], [0.406, 13.184, 12.668], [1.293, 1.585, 5.377], [5.222, 4.249, 2.164], [1.876, 5.142, 1.447], [5.697, 5.411, 11.057], [7.828, 8.375, 4.64], [12.012, 10.046, 13.318], [9.87, 11.728, 5.203], [9.399, 10.704, 1.56], [11.812, 10.433, 7.725], [0.489, 0.602, 8.964], [1.342, 9.612, 12.131], [2.963, 5.904, 4.901], [7.742, 7.031, 2.795], [7.408, 0.313, 11.29], [3.52, 7.542, 13.583], [4.617, 13.829, 5.189], [1.132, 11.421, 8.889], [8.14, 13.165, 4.51], [9.991, 1.065, 6.419], [13.827, 0.396, 0.047], [3.721, 11.221, 1.569], [4.838, 11.401, 5.125], [6.705, 8.455, 1.167], [6.574, 6.777, 13.755], [6.876, 2.618, 7.651], [5.67, 11.37, 2.988], [13.905, 3.64, 10.775], [7.769, 1.184, 13.406], [5.137, 5.69, 7.79], [6.363, 0.785, 2.334], [7.893, 12.314, 0.743], [13.24, 6.028, 3.022], [9.726, 9.459, 12.757], [0.115, 3.339, 4.265], [11.83, 12.837, 4.461], [4.82, 2.619, 5.121], [5.56, 8.371, 5.314], [0.591, 11.074, 13.867], [14.186, 9.901, 10.26], [5.3, 3.044, 11.05], [5.565, 11.373, 11.734]]}}, "structure_relaxed_by_dft": {"cubic_cell_side_angstrom": 14.29, "positions_angstrom": {"As": [[0.608, 2.395, 7.632], [3.032, 7.333, 1.594], [12.636, 7.358, 8.35], [6.476, 2.622, 3.741], [7.704, 6.333, 8.045], [11.142, 11.373, 9.917], [0.855, 5.22, 9.268], [1.276, 2.101, 0.662], [11.951, 4.998, 11.233], [3.201, 3.633, 3.59], [2.184, 10.277, 3.171], [10.068, 4.167, 2.978], [8.379, 14.044, 2.308], [11.843, 11.732, 0.885], [2.137, 5.656, 12.816], [8.4, 0.994, 8.555], [5.439, 5.656, 5.436], [8.567, 12.624, 11.793], [13.151, 10.948, 4.297], [11.587, 1.946, 8.127]], "Se": [[11.115, 5.586, 9.037], [7.933, 5.736, 10.42], [3.141, 13.646, 6.995], [4.585, 2.804, 13.254], [3.292, 8.568, 7.486], [11.188, 2.037, 2.954], [14.195, 6.232, 13.683], [4.909, 14.004, 8.617], [10.9, 8.702, 7.287], [10.312, 9.164, 10.486], [8.952, 12.29, 9.417], [1.458, 10.017, 7.016], [2.16, 6.719, 10.595], [3.765, 0.353, 10.501], [9.97, 1.357, 13.579], [12.901, 7.103, 11.921], [10.671, 13.556, 12.706], [12.77, 14.109, 8.282], [12.186, 9.831, 2.387], [12.245, 7.297, 4.691], [12.165, 2.694, 4.999], [5.072, 9.926, 8.096], [8.598, 5.045, 13.79], [0.653, 12.164, 3.229], [9.998, 2.078, 9.96], [1.019, 8.749, 1.692], [2.388, 2.083, 12.723], [3.651, 12.715, 12.006], [2.7, 0.999, 2.036], [13.631, 6.328, 6.391], [2.488, 3.554, 8.582], [8.466, 3.499, 1.261], [8.444, 4.318, 6.881], [4.968, 9.457, 10.441], [11.342, 5.601, 1.506], [0.465, 13.292, 12.506], [1.329, 1.479, 5.515], [5.22, 4.145, 2.358], [1.939, 5.233, 1.468], [5.736, 5.606, 11.148], [7.695, 8.533, 4.874], [12.193, 10.325, 13.247], [9.844, 11.712, 5.129], [9.616, 11.071, 1.589], [11.948, 10.768, 7.727], [0.578, 0.508, 9.149], [1.351, 9.733, 12.192], [3.093, 5.706, 5.064], [9.04, 7.432, 3.271], [7.259, 0.405, 11.388], [3.537, 7.53, 13.515], [4.592, 13.633, 5.195], [1.259, 11.415, 8.845], [8.064, 13.094, 4.533], [9.984, 0.875, 6.716], [13.815, 0.522, 13.955], [3.676, 11.411, 1.641], [4.73, 11.2, 5.137], [8.355, 8.265, 1.172], [7.01, 6.636, 0.143], [6.937, 2.715, 7.653], [5.583, 10.911, 3.026], [13.956, 3.744, 10.767], [7.6, 1.163, 13.547], [5.34, 6.032, 7.865], [6.122, 0.595, 2.379], [7.821, 12.343, 0.676], [13.186, 6.004, 2.895], [9.882, 9.853, 12.693], [0.098, 3.211, 4.428], [11.798, 12.946, 4.518], [4.617, 2.398, 5.242], [5.523, 7.833, 4.384], [0.702, 11.308, 13.899], [14.239, 10.134, 10.371], [5.277, 3.266, 11.048], [5.554, 11.447, 11.49]]}}, "run_times": ["melt and quench on a learned NEP in LAMMPS, and an anneal on PET-MAD-S 1.6, 6 runs (97 to 104 atoms): 1,026 to 1,146 s each on 4 vCPUs (AMD EPYC).", "r²SCAN+rVV10 relaxation in VASP, 6 runs (97 to 104 atoms): 433 to 1,621 s each on 16 vCPUs (AMD EPYC, Intel Xeon).", "r²SCAN response to a field in VASP, 3 runs (97 to 104 atoms): 1,395 to 2,307 s each on 16 vCPUs (AMD EPYC, Intel Xeon).", "r²SCAN+rVV10 force constants in VASP, 3 runs (97 to 104 atoms): 516 to 942 s each on 16 vCPUs (AMD EPYC, Intel Xeon).", "r²SCAN+rVV10 elastic constants in VASP, 6 runs (97 to 104 atoms): 939 to 1,860 s each on 16 vCPUs (AMD EPYC, Intel Xeon).", "HSE06 levels in VASP, 4 runs (97 to 104 atoms): 166 to 419 s each on 16 vCPUs (AMD EPYC, Intel Xeon).", "r²SCAN optical spectrum in VASP, 4 runs (97 to 104 atoms): 440 to 786 s each on 16 vCPUs (AMD EPYC, Intel Xeon).", "r²SCAN response to a field in VASP, with no result: 66 s on 16 vCPUs (Intel Xeon)."]}